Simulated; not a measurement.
{"formula": "Ca2NiCu3Ge4", "space_group": "P-4m2", "property": "relaxed structure and formation energy", "method": {"name": "r²SCAN", "program": "dft", "known_error": "On alloys and other crystals with few anions or none in our tests, it missed measured formation enthalpies by 0.05 eV per atom and volumes by 1.5% on average. Its competing phases and elements may have used any of our builds. Put on one zero, their energies agreed within 0.13 meV per atom in nine of ten, but about one magnetic run in fifty ended in another state."}, "notes": ["A learned potential took the relaxation's first steps, and DFT finished it. No distortion of lower symmetry was looked for, except any that an order of spins or orbitals brings, so the crystal may be unstable against one.", "The hull is built from a list of measured and predicted phases of these elements, in the same method. Most of those were relaxed by a learned potential and then loosely by DFT, which in a few left the potential's cell as it was.", "In our tests the cohesive energies of 22 transition metals missed by 0.4 eV per atom on average, and a compound carries its elements' errors in proportion.", "The states at the Fermi level are averaged over about 0.1 eV.", "A label such as Cu1 counts that element's sites, in the structure's order.", "The formation energy is relative to fcc Ca, ferromagnetic fcc Ni, fcc Cu and diamond Ge.", "Our list of phases has no other structure of this formula, so none was compared."], "values": {"formation_energy_eV_per_atom": -0.397, "energy_above_hull_meV_per_atom": 53, "cohesive_energy_eV_per_atom": 4.0, "band_gap_eV": 0.0, "states_at_fermi_level_per_eV_per_atom": 0.46, "unenhanced_sommerfeld_coefficient_mJ_per_K2_per_mol_of_atoms": 1.08, "density_g_per_cm3": 6.05, "volume_Å3_per_atom": 17.0, "magnetic_order": "none", "dimensions_of_bonding": 3, "is_polar": false, "nearest_neighbours_Å": {"Cu–Ge": 2.4, "Ni–Ge": 2.4, "Ca–Cu": 3.15}, "neighbours": {"Ca": "6 Cu (4 at 3.15 and 2 at 3.20 Å), 8 Ge (4 at 3.15 and 4 at 3.29 Å) and 2 Ni at 3.20 Å [1 more Ge at 3.69 Å]", "Ni": "4 Ge at 2.40 Å, 4 Cu at 2.91 Å and 4 Ca at 3.20 Å", "Cu1": "4 Ge at 2.40 Å, 4 Ni at 2.91 Å and 4 Ca at 3.20 Å", "Cu2": "5 Ge (1 at 2.41 and 4 at 2.47 Å) and 4 Ca at 3.15 Å", "Ge1 and Ge2": "4 Cu at 2.47 Å, 4 Ge at 2.91 Å and 4 Ca at 3.29 Å [distorted cuboctahedron]", "Ge3": "2 Ni at 2.40 Å, 3 Cu (2 at 2.40 and 1 at 2.41 Å) and 4 Ca at 3.15 Å [1 more Ca at 3.69 Å]"}, "shortest_distances_of_other_pairs_Å": {"Cu–Cu": 4.0}, "lowest_mixture_of_other_formulas": [{"formula": "CaCu2Ge2", "space_group": "I4/mmm", "share_of_atoms": 0.75, "formation_energy_eV_per_atom": -0.414, "structure_is_from": "the Materials Project"}, {"formula": "CaNi2Ge2", "space_group": "I4/mmm", "share_of_atoms": 0.25, "formation_energy_eV_per_atom": -0.557, "structure_is_from": "the Materials Project"}], "energy_above_that_mixture_meV_per_atom": 53}, "structure": {"cell": {"a": 4.116, "c": 10.037}, "sites": [["Ca", "2g", 0, 0.5, 0.2439], ["Ni", "1a", 0, 0, 0], ["Cu", "1b", 0.5, 0.5, 0], ["Cu", "2g", 0, 0.5, 0.6365], ["Ge", "1c", 0.5, 0.5, 0.5], ["Ge", "1d", 0, 0, 0.5], ["Ge", "2g", 0, 0.5, 0.8767]], "relaxed_in": "r²SCAN", "before_relaxation": {"source": "a calculated one from the Alexandria database", "space_group": "P-4m2", "cell": {"a": 4.185, "c": 9.998}, "sites": [["Ca", "2g", 0, 0.5, 0.2438], ["Ni", "1a", 0, 0, 0], ["Cu", "1b", 0.5, 0.5, 0], ["Cu", "2g", 0, 0.5, 0.6355], ["Ge", "1c", 0.5, 0.5, 0.5], ["Ge", "1d", 0, 0, 0.5], ["Ge", "2g", 0, 0.5, 0.8771]]}}, "notes_on_the_results": {"notes": ["No lower state came from starting with parallel or opposed spins."]}, "run_times": {"relaxation_and_ground_state": ["The learned potential PET-OMat, first guess at the structure, which DFT may not use (10 atoms): 9 s on 4 vCPUs (AMD EPYC).", "r²SCAN single point, 10 runs: from 14 s (10 atoms, 196 k-points, light settings) to 77 s (20 atoms, 100 k-points, spin-polarised, light settings) on 4 vCPUs (AMD EPYC), summing to 5.1 min.", "r²SCAN single point (20 atoms, 128 k-points, spin-polarised, light settings): 30 s on 16 vCPUs (AMD EPYC).", "r²SCAN relaxation (10 atoms, 256 k-points, 6 steps): 13 s on 16 vCPUs (AMD EPYC).", "r²SCAN single point with band energies (10 atoms, 256 k-points, bands at 144 k-points): 16 s on 16 vCPUs (AMD EPYC).", "Together these used 37 vCPU-minutes."]}}